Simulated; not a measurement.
{"formula": "Be2SnGeP4", "space_group": "I-4", "property": "point defect", "of": {"defect": "Ge on Sn's site"}, "method": {"name": "r²SCAN supercell at one k-point, searched from several starting structures in PBEsol, corrected for its size, and set against HSE06's band edges", "program": "VASP 6.6.1, with our DFT code for the band edges and the permittivity, and pydefect 0.10.1 for the correction"}, "notes": ["Charges from +2 to −2 were calculated, in a supercell of 48 atoms whose images lie 9.9 Å apart. There, at one mean-value k-point, away from Γ, VASP relaxed 14 defect structures with PBEsol, and then, with r²SCAN, the best at each charge that the defect held. A relaxation stops, often at its first step in the second functional, once it is predicted to gain under 4 meV more in the first or 8 meV in the second, and that gain is counted. One that runs out of steps may have up to 50 meV left. The size correction (after Kumagai and Oba) uses a static permittivity of 11.3 to 11.4 by axis.", "An electron that might trap itself beside it wasn't sought. Only the nearest neighbours are listed, so longer bonds may be left out.", "The remaining notes are on the crystal's structure and ground state.", "The gap in r²SCAN is typically 20 to 30% too narrow, by our tests."], "values": {"host_band_gap_eV": 1.63, "stable_charges": [0], "transition_levels": [], "formation_energy_with_fermi_level_at_valence_band_top_eV": {"0": -0.02}, "formation_energy_with_fermi_level_in_mid_gap_eV": -0.02, "growth_for_these_energies": {"favours_the_defect": "most", "chemical_potentials_from_elements_at_0_K_eV": {"Ge": -0.16, "Sn": 0.0}, "in_equilibrium_with": ["the phases into which the crystal would decompose, in its place", "elemental Sn", "solid BeP₂ from the Materials Project", "solid BeGeP₂ from the Materials Project"]}}, "structure": {"cell": {"a": 5.298, "c": 10.646}, "sites": [["Be", "2a", 0, 0, 0], ["Be", "2c", 0, 0.5, 0.25], ["Sn", "2b", 0, 0, 0.5], ["Ge", "2d", 0, 0.5, 0.75], ["P", "8g", 0.2121, 0.235, 0.1302]], "relaxed_in": "r²SCAN", "starting_structure": "a calculated one from the Open Quantum Materials Database"}, "ground_state": {"method": "r²SCAN", "program": "our DFT code", "energy_above_hull_meV_per_atom": 15, "magnetic_order": "none"}, "notes_on_the_results": {"notes": ["Aligned by the mean electrostatic potential, HSE06's valence-band top lies 0.29 eV below r²SCAN's, and its conduction-band bottom 0.16 eV above r²SCAN's, whose gap is 1.18 eV with the supercell's settings. These values leave out spin–orbit coupling, which narrows the ground state's gap by 0.03 eV. Unless it is said below, a deep level stays put while those edges move, so its depth changes by that edge's shift.", "The defect is neutral at every Fermi level, with no level in the gap.", "At a charge of 0, it has 4 P at 2.35 Å, where Sn had 4 P at 2.49 Å.", "These energies put the crystal 15 meV per atom above its competing phases of other formulas, which is within the functional's error, so it is taken as level with them, which narrows the chemical potentials' range or fixes them.", "When neutral it costs about nothing, so it mixes freely with the host."], "on_the_method": {"known_error": "This sort of defect wasn't checked systematically, but donors' levels deeper than 0.1 eV were 0.4 eV from measured ones on average, and anion vacancies' 0.6 eV; formation energies were 0.5 eV off for Schottky and Frenkel pairs, nearly all in halides, and a like calculation of neutral oxygen vacancies was 0.8 eV off."}}, "run_times": {"this_property": ["Our DFT code, r²SCAN single point (8 atoms, 75 k-points): 8 s on 4 vCPUs (Intel Xeon Platinum 8259CL).", "Our DFT code, HSE06 single point with band energies, 2 runs (8 atoms, 5×5×5 k-mesh): 53 s (bands at 1 k-point) and 65 s (bands at 3 k-points) on 16 vCPUs (Intel Xeon).", "Our DFT code, r²SCAN single point with band energies (8 atoms, 128 k-points, bands at 4 k-points): 6 s on 4 vCPUs (AMD EPYC).", "Our DFT code, r²SCAN DFPT Γ-point phonons, permittivity and Born charges with their ground state (8 atoms, 144 k-points, further k-points of its own for the field's response): 26 s on 16 vCPUs (AMD EPYC).", "pydefect, finite-size charge corrections, 11 runs: 2 to 3 s each on 4 vCPUs (AMD EPYC), summing to 26 s.", "Its runs, timed or not, include those on the perfect crystal, and any on an element, but not those behind its hull of competing phases."]}}